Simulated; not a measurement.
{"formula": "Sr2ScO4", "space_group": "I4/mmm", "property": "magnetic ordering temperature, exchange couplings and magnons", "method": {"name": "r²SCAN linear response, with a classical Monte Carlo", "program": "The DFT code and UppASD 6.0.2"}, "notes": ["These values belong to the calculated collinear order, which may well not be the real one, and another order would have others.", "The spins are turned slightly, with all the electrons free to relax, and the energy is mapped on E = −Σ J e·e over pairs of unit vectors, so a positive J favours parallel spins.", "The Curie–Weiss temperature is much rougher than an ordering temperature, and can have the wrong sign where couplings compete.", "A coupling's neighbours are the number of such pairs that an atom of its first site has, on average.", "An element's sites are numbered as they come in the structure.", "The remaining notes are on the crystal's structure and ground state.", "r²SCAN can give a metal moments that are too large, or that the real one lacks, and can choose the wrong order."], "caution": "Some of these results are doubtful; see the notes after them.", "structure": {"cell": {"a": 4.085, "c": 12.607}, "sites": [["Sr", "4e", 0, 0, 0.3598], ["Sc", "2a", 0, 0, 0], ["O", "4c", 0, 0.5, 0], ["O", "4e", 0, 0, 0.1673]], "relaxed_in": "r²SCAN", "starting_structure": "a calculated one from the Alexandria database"}, "values": {"curie_temperature_K": 208, "mean_field_temperature_K": 297, "curie_weiss_temperature_K": 286, "model_keeps_the_order": true, "magnon_bandwidth_meV": 1080, "spin_wave_stiffness_meV_Å2": 952, "exchange_stiffness_pJ_per_m": 3.6, "mean_spins_with_what_they_induce_μB": {"O1": 0.17, "O2": 0.33}, "chief_couplings": [{"pair": "O1–O1", "distance_Å": 2.89, "neighbours": 4, "J_meV": -2.3}, {"pair": "O1–O1", "distance_Å": 4.08, "neighbours": 2, "J_meV": 0.6}, {"pair": "O1–O1", "distance_Å": 4.08, "neighbours": 2, "J_meV": 0.2}, {"pair": "O1–O2", "distance_Å": 2.94, "neighbours": 4, "J_meV": 14.8}, {"pair": "O1–O2", "distance_Å": 4.67, "neighbours": 4, "J_meV": 0.6}, {"pair": "O1–O2", "distance_Å": 5.03, "neighbours": 8, "J_meV": -0.49}, {"pair": "O2–O2", "distance_Å": 3.56, "neighbours": 4, "J_meV": 4.5}, {"pair": "O2–O2", "distance_Å": 4.08, "neighbours": 4, "J_meV": -0.6}, {"pair": "O2–O2", "distance_Å": 4.22, "neighbours": 1, "J_meV": 3.8}, {"pair": "O2–O2", "distance_Å": 5.87, "neighbours": 4, "J_meV": 4.5}]}, "ground_state": {"method": "r²SCAN", "program": "dft", "energy_above_hull_meV_per_atom": 111, "magnetic_order": "ferromagnetic"}, "notes_on_the_results": {"notes": ["No d or f shell in it has a moment of over 0.25 μB, so the model takes the atoms with the largest moments for its spins. Such moments needn't act as rigid spins, so its temperatures may be far off.", "An oxide or a halide without a gap is often a false metal, whose couplings can be far from the real crystal's.", "In this calculation it is a metal.", "All of one atom's couplings add up to: O1 +55.0, O2 +92.2 meV. The model fades them out between 12 and 24 Å, and each sum is of the faded ones, though the chief couplings are given whole.", "In the model this order is stable against every small turn, so no spiral, canting or other order lies lower.", "Moments this small change their size as they turn, which the model leaves out, so the temperatures may be wrong by a factor of two or more.", "The magnons are from linear spin-wave theory without anisotropy. Their stiffness is the geometric mean of three principal values that run from 840 to 1200 meV Å². The higher magnons would be broadened by the electrons' spin flips. The model holds these small moments at a fixed size, so its magnons may be far off.", "The response is on a k-mesh of 864 points, with a smearing of 0.1 eV.", "A metal's distant couplings converge slowly. In our test on 142 metals of up to 16 atoms, by the force theorem, a k-mesh 1.5 times as fine, with the couplings faded out by 36 Å, changed the mean-field temperature by a median 1%. It changed those stiffnesses and magnon speeds that we would give as values by a median 3%, and one in ten by over 14%, and it reversed the order's stability against small turns in 9 of the metals.", "The remaining notes are on the crystal's structure and ground state.", "The crystal's carriers and moments are those of holes in its anions' p bands. A functional without exact exchange spreads such holes too far, and so can a hybrid on the same symmetric structure. A real crystal would probably trap them, on single anions or in bonds between two, and not be a magnetic metal."]}, "run_times": {"this_property": ["r²SCAN single point (7 atoms, 147 k-points, spin-polarised, light settings): 6 s on 4 vCPUs (AMD EPYC).", "r²SCAN single point with exchange couplings (7 atoms, 864 k-points, spin-polarised): 4.5 min on 4 vCPUs (Intel Xeon).", "UppASD, classical Heisenberg Monte Carlo temperature scan with the model's ground state and spin waves (4 spins and 4,384 couplings per cell, supercells of some thousands of spins): 5.0 min on 4 vCPUs (Intel Xeon).", "Together these used 38 vCPU-minutes."]}}